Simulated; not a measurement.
{"formula": "CdSb2F8", "space_group": "C2/m", "property": "effective masses", "method": {"name": "r²SCAN+rVV10 without spin–orbit coupling or phonons, as the bare bands' conductivity masses, averaged over each edge's carriers at 300 K", "program": "The DFT code and BoltzTraP2 26.3.1", "known_error": "In our tests against HSE06 with spin–orbit coupling, r²SCAN's mean masses were 8% off for the electrons of 12 semiconductors and 13% off for the holes of nine, which were mostly too light."}, "notes": ["The layers lie in the ab plane.", "A carrier's mass is the harmonic mean over directions.", "The distance to the next band is the least at one k-point, among the states within 0.1 eV of the edge.", "Spin–orbit coupling on its heavy atoms can change the masses markedly.", "Coordinates of k are in the reciprocal axes of the conventional cell.", "The remaining notes are on the crystal's structure and ground state.", "The gap of a halide in r²SCAN+rVV10 is typically 25 to 35% too narrow, by our tests."], "values": {"electron_mass_mₑ": 1.2, "electron_masses_by_direction_mₑ": {"along b": 0.7, "at 18° from c": 1.1, "at 18° from the normal to the bc plane": 6.2}, "electron_mass_within_layers_mₑ": 1.1, "electron_density_of_states_mass_mₑ": 2.6, "effective_density_of_conduction_states_at_300_K_per_cm3": 1e+20, "conduction_bottom_at": "near k = (0, 0.5, 0)", "distance_to_the_next_conduction_band_eV": 1.25, "hole_mass_mₑ": 2.9, "hole_masses_by_direction_mₑ": {"along b": 1.6, "at 6° from [101]": 4.8, "at 21° from c": 5.4}, "hole_mass_within_layers_mₑ": 2.4, "hole_density_of_states_mass_mₑ": 7.5, "effective_density_of_valence_states_at_300_K_per_cm3": 5.1e+20, "valence_top_at": "near k = (0.2, 0.38, −0.26)", "distance_to_the_next_valence_band_eV": 0.21}, "structure": {"cell": {"a": 9.566, "b": 7.117, "c": 5.14, "beta": 107.09}, "sites": [["Cd", "2a", 0, 0, 0], ["Sb", "4i", 0.3381, 0, 0.6808], ["F", "4i", 0.1358, 0, 0.7032], ["F", "4i", 0.3892, 0, 0.0824], ["F", "8j", 0.1569, 0.2077, 0.2398]], "relaxed_in": "r²SCAN+rVV10", "starting_structure": "a calculated one from the Alexandria database"}, "ground_state": {"method": "r²SCAN+rVV10", "program": "dft", "energy_above_hull_meV_per_atom": 24, "magnetic_order": "none"}, "run_times": {"this_property": ["r²SCAN+rVV10 single point with band energies, 5 runs (11 atoms, 60 k-points): from 7 s (bands at 97 k-points) to 14 s (bands at 320 k-points) on 16 vCPUs (AMD EPYC), summing to 54 s.", "r²SCAN+rVV10 single point with band energies (11 atoms, 60 k-points, bands at 1 k-point): 5 s on 4 vCPUs (AMD EPYC).", "BoltzTraP2, band interpolation and Boltzmann transport (11 atoms, 3 bands, 595 irreducible k-points): 8 s on 4 vCPUs (AMD EPYC).", "Together these used 15 vCPU-minutes."]}}